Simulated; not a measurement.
{"formula": "Ag9Ge2O8(NO3)", "space_group": "P1", "property": "orbital make-up of the electronic states", "method": {"name": "r²SCAN, with Löwdin's projections of the states", "program": "our DFT code", "known_error": "In our tests on 61 crystals, our DFT code and VASP agreed within 0.05 eV on a centre and 1 point on a share nine times in ten, but another choice of orbitals often changes a share by 10 to 60% of itself, and typically moves a centre by 0.1 eV, or by 0.3 for an early metal's d and 0.7 for a metal's p."}, "notes": ["Our DFT code projects the states on free atoms' orbitals, made orthogonal by Löwdin's method, and our own script averages over energy, so counts and shares are approximate.", "A shell's centre is the mean energy of the middle 80% of its filled states, over all its element's atoms, and its marks are the means around their 10% and 90% points. Its count includes its share of the bonds, so a formally empty shell has one too.", "What a shell has below the lowest energy that is counted, as in the 2s bands of N, O and F, is left out, so its count can be short.", "Energies are from the valence-band top, and states are counted down to −12 eV, or −17 for Ge 4s. A shell may have gaps between its marks, so its centre is a mean and needn't be a level. Weight in a distant band can pull a mark far out, and the centre too.", "The shares of the highest filled and the lowest empty state are means over any states that are degenerate with them. Those within 0.3 eV can differ, since a flatter band nearby can outweigh that state.", "The remaining notes are on the crystal's structure and ground state.", "r²SCAN puts Cu's and Ag's filled d levels too high, so such a compound's gap is typically 0.8 to 1.5 eV too narrow, and can close."], "caution": "Some of these results are doubtful; see the notes after them.", "structure": {"cell": {"a": 5.896, "b": 6.837, "c": 8.711, "alpha": 104.26, "beta": 96.88, "gamma": 98.97}, "sites": [["Ag", "1a", 0, 0, 0], ["Ag", "1a", 0.0235, 0.5895, 0.0399], ["Ag", "1a", 0.1722, 0.3197, 0.666], ["Ag", "1a", 0.2872, 0.8272, 0.6803], ["Ag", "1a", 0.2897, 0.5023, 0.3967], ["Ag", "1a", 0.5108, 0.8052, 0.0177], ["Ag", "1a", 0.7231, 0.0848, 0.6505], ["Ag", "1a", 0.7349, 0.7635, 0.3556], ["Ag", "1a", 0.8439, 0.271, 0.3748], ["Ge", "1a", 0.2724, 0.9788, 0.3395], ["Ge", "1a", 0.7464, 0.612, 0.7003], ["N", "1a", 0.5091, 0.3109, 0.0326], ["O", "1a", 0.1065, 0.7268, 0.2985], ["O", "1a", 0.1095, 0.1319, 0.2544], ["O", "1a", 0.3482, 0.0837, 0.5486], ["O", "1a", 0.3757, 0.191, 0.9115], ["O", "1a", 0.4357, 0.4556, 0.1197], ["O", "1a", 0.4856, 0.6201, 0.78], ["O", "1a", 0.5333, 0.9744, 0.2599], ["O", "1a", 0.6717, 0.5097, 0.4913], ["O", "1a", 0.7144, 0.2881, 0.0667], ["O", "1a", 0.9051, 0.4559, 0.7854], ["O", "1a", 0.9143, 0.864, 0.7428]], "relaxed_in": "r²SCAN", "starting_structure": "a calculated one from the Materials Project"}, "values": {"filled_shells": {"Ag 4d": {"electrons_per_atom": 9.8, "centre_eV": -2.52, "lower_mark_eV": -4.2, "upper_mark_eV": -1.0}, "Ge 4s": {"electrons_per_atom": 0.5, "centre_eV": -7.99, "lower_mark_eV": -8.1, "upper_mark_eV": -5.9}, "Ge 4p": {"electrons_per_atom": 1.0, "centre_eV": -5.1, "lower_mark_eV": -5.9, "upper_mark_eV": -1.8}, "N 2p": {"electrons_per_atom": 1.8, "centre_eV": -9.07, "lower_mark_eV": -9.2, "upper_mark_eV": -7.9}, "O 2p": {"electrons_per_atom": 4.9, "centre_eV": -3.77, "lower_mark_eV": -7.4, "upper_mark_eV": -0.9}}, "shares_within_0.3_eV_of_the_valence_band_top_percent": {"Ag 4d": 53, "O 2p": 40, "the rest": 7}, "shares_within_0.3_eV_of_the_conduction_band_bottom_percent": {"Ag 4d": 24, "O 2p": 16, "Ge 4s": 3, "the rest": 57}, "shares_of_the_highest_filled_state_percent": {"Ag 4d": 51, "O 2p": 43, "the rest": 6}, "shares_of_the_lowest_empty_state_percent": {"Ag 4d": 28, "O 2p": 14, "Ge 4s": 3, "the rest": 55}}, "ground_state": {"method": "r²SCAN", "program": "our DFT code", "energy_above_hull_meV_per_atom": 3, "magnetic_order": "none"}, "notes_on_the_results": {"notes": ["The rest of the states lies in shells that aren't named, such as most elements' outer s, or in no orbital, as between the atoms. At the conduction-band bottom it is so large that the named shells are a poor description. Most metals' empty p shells aren't projected on, so their neighbours' counts and shares take in part of that weight."]}, "run_times": {"this_property": ["Our DFT code, r²SCAN single point with density of states (23 atoms, 100 k-points, 630-point k-mesh for the density of states): 3.4 min on 16 vCPUs (AMD EPYC)."]}}